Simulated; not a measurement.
{"formula": "Pd(NO3)2", "space_group": "P2_1/c", "property": "band gap", "method": {"name": "HSE06, without phonons or spin–orbit coupling, but for the values that name the coupling", "program": "dft", "known_error": "We have no test on such crystals, and in our tests on nine compounds of Pd, Pt or Ir without moments, none an oxide, fluoride or chloride, HSE06 missed the measured gap by 0.3 eV on average, either way."}, "notes": ["If this gap lies between the filled and the empty d levels of Pd, excitations within that shell can absorb light far below it.", "Coordinates of k are in the reciprocal axes of the conventional cell."], "structure": {"cell": {"a": 4.61, "b": 5.93, "c": 8.138, "beta": 108.52}, "sites": [["Pd", "2a", 0, 0, 0], ["N", "4e", 0.2938, 0.1848, 0.3279], ["O", "4e", 0.031, 0.1935, 0.2099], ["O", "4e", 0.3315, 0.1919, 0.9614], ["O", "4e", 0.5014, 0.0684, 0.3171]], "relaxed_in": "r²SCAN+rVV10", "starting_structure": "a calculated one from the Materials Project"}, "values": {"band_gap_eV": 3.54, "gap_type": "direct", "valence_top_at": "Γ", "conduction_bottom_at": "Γ", "least_direct_gap_eV": 3.54, "band_gap_with_spin_orbit_eV": 3.53}, "ground_state": {"method": "r²SCAN+rVV10", "program": "dft", "energy_above_hull_meV_per_atom": 0, "band_gap_eV": 1.84, "magnetic_order": "none"}, "notes_on_the_results": {"notes": ["The conduction bands are as low at the zone-boundary point k = (0.5, 0, 0), to within 0.01 eV.", "The gap with spin–orbit coupling is HSE06's, less the 0.01 eV that the coupling takes from the gap in r²SCAN on this structure."]}, "run_times": {"this_property": ["HSE06 single point with band energies (18 atoms, 54 k-points, bands at 1 k-point): 40 s on 16 vCPUs (AMD EPYC).", "r²SCAN single point (18 atoms, 54 k-points): 7 s on 4 vCPUs (AMD EPYC).", "r²SCAN single point (18 atoms, 200 k-points): 5 s on 16 vCPUs (AMD EPYC).", "r²SCAN single point with band energies (18 atoms, 54 k-points, bands at 101 k-points): 6 s on 16 vCPUs (AMD EPYC).", "r²SCAN single point with band energies (18 atoms, 54 k-points, bands at 11 k-points): 9 s on 4 vCPUs (AMD EPYC).", "r²SCAN+SOC single point with band energies (18 atoms, 54 k-points, with a search for the band edges): 6.1 min on 16 vCPUs (AMD EPYC).", "Together these used 1.9 vCPU-hours.", "Of these, the runs added for a study of the band edges with spin–orbit coupling used 1.7 vCPU-hours."]}}